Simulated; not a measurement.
{"formula": "Cs2NdSmSe4", "space_group": "P2/m", "property": "band gap", "method": {"name": "HSE06, without phonons or spin–orbit coupling", "program": "our DFT code", "known_error": "In our tests on six semiconductors with 4f electrons in the core, HSE06's gap was narrower than the measured one, mostly an edge of absorption, by 0.35 eV on average and by up to 0.6."}, "notes": ["Real 4f levels can lie within the gap, and absorb light below it.", "Coordinates of k are in the reciprocal axes of the conventional cell.", "The remaining notes are on the crystal's structure and ground state.", "Nd and Sm are calculated as trivalent, with their 4f electrons held in the core, so those moments and levels are left out. Their PAW files are pslibrary's, regenerated with an added f projector that was set by agreement with VASP.", "Sm's empty 4f level may really lie below the conduction band, and narrow the gap."], "values": {"band_gap_eV": 2.55, "gap_type": "direct", "valence_top_at": "Γ", "conduction_bottom_at": "Γ", "least_direct_gap_eV": 2.55}, "structure": {"cell": {"a": 7.482, "b": 4.322, "c": 8.703, "beta": 106.64}, "sites": [["Cs", "1a", 0, 0, 0], ["Cs", "1e", 0.5, 0.5, 0], ["Nd", "1f", 0, 0.5, 0.5], ["Sm", "1g", 0.5, 0, 0.5], ["Se", "2m", 0.2335, 0, 0.6919], ["Se", "2n", 0.2728, 0.5, 0.3094]], "relaxed_in": "r²SCAN+rVV10", "starting_structure": "a calculated one from the Alexandria database"}, "ground_state": {"method": "r²SCAN+rVV10", "program": "our DFT code", "energy_above_hull_meV_per_atom": 2, "band_gap_eV": 2.07, "magnetic_order_without_4f_moments": "none"}, "notes_on_the_results": {"notes": ["The conduction bands are as low at the zone-boundary point k = (0.5, 0.5, −0.5), to within 0.01 eV."]}, "run_times": {"this_property": ["Our DFT code, HSE06 single point with band energies (8 atoms, 48 k-points, bands at 3 k-points): 57 s on 16 vCPUs (AMD EPYC)."]}}